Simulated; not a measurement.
{"formula": "Sc2Ti2O5Se2", "space_group": "I4/mmm", "property": "Bader charges", "method": {"name": "r²SCAN, with Bader's analysis of the density", "program": "our DFT code", "known_error": "In our tests on over 100 crystals, our DFT code's and VASP's mean charges of an element differed by 0.01 e in the median, and by about 0.3 e at most, in perchlorates, where our DFT code's match a calculation with all the electrons."}, "notes": ["Sites are numbered by element in the order of the structure's list, and are given only where an element's atoms differ by 0.05 e or more.", "A Bader charge is not an oxidation state: in a salt it's usually smaller, and in an alloy it also counts how the atoms share the space.", "Our own script averages the atoms' charges, and gives any maximum of the density on a bond between two like atoms of a non-metal or metalloid to those atoms."], "structure": {"cell": {"a": 3.654, "c": 25.48}, "sites": [["Sc", "4e", 0, 0, 0.3531], ["Ti", "4e", 0, 0, 0.0709], ["O", "2a", 0, 0, 0], ["O", "8g", 0, 0.5, 0.0921], ["Se", "4e", 0, 0, 0.1924]], "relaxed_in": "r²SCAN", "starting_structure": "a calculated one from the Alexandria database"}, "values": {"mean_charges_e": {"Sc": 1.95, "Ti": 2.32, "O": -1.25, "Se": -1.14}, "charges_of_unlike_sites_e": {"O1": -1.13, "O2": -1.28}, "mean_basin_volumes_Å3": {"Sc": 10.0, "Ti": 7.3, "O": 14.2, "Se": 31.6}}, "ground_state": {"method": "r²SCAN", "program": "our DFT code", "energy_above_hull_meV_per_atom": 72, "magnetic_order": "none"}, "notes_on_the_results": {"notes": ["The remaining notes are on the crystal's structure and ground state.", "At its size, the gap in r²SCAN is typically 20 to 40% too narrow, by our tests, and can be under half the real one."]}, "run_times": {"this_property": ["Our DFT code, r²SCAN single point with Bader charges (11 atoms, 200 k-points): 14 s on 4 vCPUs (AMD EPYC)."]}}